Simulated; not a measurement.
{"formula": "Ti3O5(OH)2", "space_group": "C2/m", "property": "the gap and the moments in a hybrid functional", "method": {"name": "a hybrid functional, starting from the crystal as relaxed in r²SCAN+rVV10", "program": "dft", "settings": {"hybrid": "PBE0"}, "run_in": "PBE0", "as_run": ["The DFT code calculated the crystal as relaxed in r²SCAN+rVV10, with no atom moved, in PBE0, which has 25% exact exchange at every range, with the rest of exchange and correlation from PBE."], "in_general": "Bands and any moments are made self-consistent in the hybrid from the ground state's magnetic order, with atoms held and without spin–orbit coupling. The less a crystal screens, the more exact exchange it needs. In our tests against 125 nonmagnetic solids' measured gaps, HSE06 was mostly nearer where PBE0 gave under 5 eV, which averaged 0.5 too wide. PBE0 was nearer above. Beyond 6.5 eV both fell short. The DFT code gives the levels and the moments, and our own scripts find the band edges among them."}, "notes": ["The DFT code calculated the crystal as relaxed in r²SCAN+rVV10, with no atom moved, in PBE0, which has 25% exact exchange at every range, with the rest of exchange and correlation from PBE."], "values": {"band_gap_by_PBE0_in_eV": 5.55}, "structure": {"cell": {"a": 15.793, "b": 3.724, "c": 9.412, "beta": 98.29}, "sites": [["Ti", "4i", 0.1229, 0, 0.349], ["Ti", "4i", 0.1736, 0, 0.0172], ["Ti", "4i", 0.2286, 0, 0.7162], ["O", "4i", 0.0131, 0, 0.3581], ["O", "4i", 0.0779, 0, 0.1165], ["O", "4i", 0.133, 0, 0.8322], ["O", "4i", 0.1695, 0, 0.545], ["O", "4i", 0.2393, 0, 0.244], ["O", "4i", 0.2936, 0, 0.9545], ["O", "4i", 0.3467, 0, 0.6699], ["H", "4i", 0.0163, 0, 0.104], ["H", "4i", 0.044, 0, 0.6983]], "relaxed_in": "r²SCAN+rVV10", "starting_structure": "a calculated one from the Materials Project"}, "notes_on_the_results": {"notes": ["Band gap (PBE0): 5.55 eV, indirect, from a point near k = (0.22, 0.13, 0.2) to the zone-boundary point k = (1, 0, 0). The least direct gap is 5.60 eV, at a point near k = (0.3, 0, 0.2). r²SCAN+rVV10's own gap is 3.54 eV, and its least direct gap is 3.59 eV. Here k is in the reciprocal axes of the conventional cell."]}, "run_times": {"this_calculation": ["PBE0 single point with band energies (24 atoms, 25 k-points, bands at 11 k-points): 67 s on 16 vCPUs (Intel Xeon)."]}}